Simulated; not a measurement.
{"formula": "Sr3ScP3", "space_group": "P2_1/c", "property": "spin–orbit splittings at the band edges", "method": {"name": "r²SCAN with spin–orbit coupling", "program": "dft", "known_error": "In our tests on 11 semiconductors with no atom heavier than tellurium, r²SCAN's split-off energies were typically 5% under the measured ones (in Carrier and Wei, arXiv:cond-mat/0403409), while its gaps are usually too narrow, and its spin splittings have had only one test against measurement (Sakano et al., arXiv:1205.3005)."}, "notes": ["The bands, and so the gap, were made self-consistent with spin–orbit coupling, with no atom moved.", "The crystal has an inversion, which with time reversal keeps every level twofold, so no band's spins are split.", "Coordinates of k are in the reciprocal axes of the conventional cell.", "The remaining notes are on the crystal's structure and ground state.", "The gap in r²SCAN+rVV10 is typically 20 to 30% too narrow, by our tests."], "caution": "The crystal's structure or ground state is in some doubt; see the notes after the results.", "structure": {"cell": {"a": 8.717, "b": 7.664, "c": 12.157, "beta": 96.72}, "sites": [["Sr", "4e", 0.0901, 0.1666, 0.1269], ["Sr", "4e", 0.3125, 0.7356, 0.79], ["Sr", "4e", 0.4008, 0.2336, 0.9201], ["Sc", "4e", 0.1716, 0.5882, 0.0486], ["P", "4e", 0.0842, 0.0584, 0.3644], ["P", "4e", 0.2584, 0.6068, 0.5131], ["P", "4e", 0.3805, 0.0766, 0.6636]], "relaxed_in": "r²SCAN+rVV10", "starting_structure": "a calculated one from the Alexandria database"}, "values": {"r²SCAN_gap_without_the_coupling_eV": 1.9, "r²SCAN_gap_with_the_coupling_eV": 1.9, "valence_top_at": "near k = (0, 0.42, 0)", "conduction_bottom_at": "zone-boundary point k = (0, 0.5, 0)", "valence_spin_splitting_meV": 0, "valence_spin_splitting_coefficient_α_eV_Å": 0, "conduction_spin_splitting_meV": 0, "conduction_spin_splitting_coefficient_α_eV_Å": 0}, "ground_state": {"method": "r²SCAN+rVV10", "program": "dft", "energy_above_hull_meV_per_atom": 33, "magnetic_order": "none"}, "notes_on_the_results": {"notes": ["Without the coupling, neither edge is a threefold level that lies clear of the other bands, so no split-off energy is given.", "The remaining notes are on the crystal's structure and ground state.", "The crystal lies 33 meV per atom above another structure of this formula, one built by analogy with a form of Sr₃InP₃, in space group Pnma."]}, "run_times": {"this_property": ["r²SCAN single point (28 atoms, 18 k-points): 25 s on 4 vCPUs (Intel Xeon).", "r²SCAN single point (28 atoms, 48 k-points): 15 s on 16 vCPUs (AMD EPYC).", "r²SCAN single point with band energies, 3 runs (28 atoms, 18 k-points): from 14 s (bands at 24 k-points) to 28 s (bands at 58 k-points) on 16 vCPUs (AMD EPYC), summing to 57 s.", "r²SCAN+SOC single point with band energies (28 atoms, 18 k-points, with a search for the band edges over many further k-points): 45 s on 16 vCPUs (AMD EPYC).", "Together these used 33 vCPU-minutes."]}}